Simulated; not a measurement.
{"formula": "SrCaPd2Sn4", "space_group": "Amm2", "property": "surface energy and work function", "of": {"face": "(1 0 0)", "termination": "half a plane of SrPd, with Sn at 1.54 Å beneath it as cut"}, "method": {"name": "r²SCAN on a slab", "program": "dft", "known_error": "In our r²SCAN tests, work functions were 0.2 eV too low on average and up to 0.7 (37 faces of 16 crystals), and five elements' mean surface energies within 21% of measurement; compounds' are untested."}, "notes": ["The surface stress is rough: in our test on one face of a metal, it went from 0.8 to 1.9 N/m with the mesh and the thickness.", "The cut leaves half of one plane on each side, and a face that ends in a whole plane can have very different values.", "The cut breaks 19.4 Sr–Sn (3.32 to 3.68 Å), 11.6 Pd–Sn (2.80 to 2.81 Å), 3.9 Sn–Sn (3.09 Å), 3.9 Sr–Ca (4.05 Å) and 3.9 Sr–Pd (3.45 Å) bonds per nm², for the two new faces together.", "The slab is bare and stoichiometric. A learned potential (PET-OMat) chose its cut and starting positions, from which r²SCAN relaxed it. A reconstruction may have been missed, and no other thickness was tried.", "The values leave out spin–orbit coupling."], "values": {"surface_energy_J_per_m2": 0.88, "work_function_eV": 2.69, "tensile_surface_stress_averaged_over_directions_N_per_m": 1.2, "outer_atoms_move_out_from_slab_middle_A": {"Sr": -0.13, "Pd": -0.77}}, "structure": {"cell": {"a": 7.526, "b": 4.461, "c": 11.567}, "sites": [["Sr", "2a", 0, 0, 0], ["Ca", "2b", 0.5, 0, 0.1305], ["Pd", "2a", 0, 0, 0.2721], ["Pd", "2b", 0.5, 0, 0.8593], ["Sn", "4c", 0.2052, 0, 0.7108], ["Sn", "4c", 0.3002, 0, 0.4163]], "relaxed_in": "r²SCAN", "starting_structure": "a calculated one from the Open Quantum Materials Database", "slab": {"atoms": 32, "thickness_A": 15.1, "surface_cell": {"a": 6.2, "b": 8.84, "gamma": 70.2}}}, "ground_state": {"method": "r²SCAN", "program": "dft", "energy_above_hull_meV_per_atom": 12, "magnetic_order": "none"}, "notes_on_the_results": {"notes": ["Another cut of this face gives 0.76 J/m², as the mean of its two sides.", "Another cut of this face gives 0.78 J/m², as the mean of its two sides."]}, "run_times": {"this_property": ["The learned potential PET-OMat, first guess at the structure, which DFT may not use (8 atoms): 7 s on 4 vCPUs (Intel Xeon).", "The learned potential PET-OMat, screening and relaxations of candidate slabs, 3 runs (at most 112 atoms): from 28 s (1 face) to 3.8 min (14 faces) on 16 vCPUs, summing to 4.8 min.", "r²SCAN relaxation in a fixed cell, 6 runs (cell with vacuum): from 57 s (24 atoms, 45 k-points, 5 steps) to 2.1 min (32 atoms, 30 k-points, 5 steps) on 16 vCPUs, summing to 7.8 min.", "r²SCAN single point, 10 runs: from 18 s (8 atoms, 1,200 k-points) to 3.8 min (32 atoms, 63 k-points, cell with vacuum) on 16 vCPUs, summing to 18 min.", "Together these used 8.1 vCPU-hours.", "These runs were for 6 cuts of its faces together."]}}